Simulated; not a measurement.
{"defect": "a vacancy of N", "passivant": "Cl", "place": "1.6 Å into the GaN from interface 1, the Ga face, (0001), of GaN under Al₀.₂₅Ga₀.₇₅N", "stack": "Al₀.₂₅Ga₀.₇₅N on GaN(0001)", "series": ["the passivants of one N vacancy (at N133, a vacancy of N) in a stack of Al₀.₂₅Ga₀.₇₅N on GaN(0001), by the passivant"], "model": "The clean cell has 320 atoms and is 12.7 × 11.0 Å in the plane. It repeats 13 Å of GaN and 13 Å of Al₀.₂₅Ga₀.₇₅N, with no vacuum. The cell is a coherent (0001) superlattice of 13 Å of GaN and 13 Å of Al₀.₂₅Ga₀.₇₅N, with GaN's r²SCAN lattice constant in the plane (a = 3.184 Å). The Al₀.₂₅Ga₀.₇₅N is stretched by 0.7%. An alloy is ordered, so that each site's four neighbours have their sublattice's mean composition, and its band edges differ somewhat from a random one's. The stack has no carriers to screen its interfaces' polarisation charges, so each layer has a field, and there is no electron gas. It was built from the ideal lattices, and r²SCAN relaxed its atoms and its period.", "method": "Plane-wave PAW DFT in our DFT code, with waves that fade out about a cutoff of 510 eV and end at 561, the one k-point (¼, ¼, ¼) and 0.01 eV of Gaussian smearing. The meta-GGA r²SCAN and the screened hybrid HSE06 each relaxed all the atoms, at a fixed lattice. The learned potential PET-MAD, which knows no charge, relaxed 86 starts of the bare defect and 52 with the passivant, and proposed their forms. Rough neutral single points, and then the relaxed states' orbitals, suggested which charges could be stable with the Fermi level between about -0.2 and 3.5 eV on HSE06's scale below. No charge past ±4 was tried, nor past ±2 in a cell that differs from the clean one only by an O atom or an added H. r²SCAN relaxed the likeliest forms, and any that were built by rule, with the charge +3, +2, +1, 0, −1, −2, −3 or −4 when bare and +2, +1 or 0 with the passivant. In each charge that the bare defect or the passivated one held, it also relaxed any new form among the lowest two that another learned potential found from those forms and 32 or more distortions. For the bare and the passivated defect that search had two rounds, whose starts and forms are counted together, repeats included. The second had more and other distortions, and handed up to twice as many forms to r²SCAN. HSE06 relaxed the lowest of them, and further starts. Each charge's lowest state was then solved again with a free spin and a search for lower electronic states. A charge counts only if it stays at the defect, and its periodic images are removed by this study's own solution of Komsa and Pasquarello's model for layered dielectrics. The single points are only of the charges that HSE06 holds. So small a cell can't show a shallow level. A layer's band edges are calculated apart, in the same functional on a k-mesh, and lined up by the potential at its inner atoms. They are the bulk material's, and lack a thin layer's confinement, though a monolayer's are those of the lone sheet. A crystal's have r²SCAN's shift from spin–orbit coupling, which nothing else has, and a glass's lie in the tails of its bands. No energy has vibrations or temperature.", "known_errors": "Against 10 measured activation energies of H₂'s reaction with dangling bonds and of the H's loss, with zero-point terms, HSE06 was 0.35 eV off on average (16% of their size). That missed our marks, but beat predicting no change between like cases. The others' mean misses were: HISS 0.36 eV (17%), r²SCAN 0.39 eV (18%). At the Si and Ge of a channel, its barriers counted from H₂ in the gas were on average 0.33 eV too low (21%), and its energies to free an H atom 0.48 eV too high (18%). Some of the measured barriers count from H₂ dissolved in the oxide, which could move that first error by 0.1 eV (6%) either way. Those are all in Si, SiGe, SiC or SiO₂, and no other material's, passivant's or step's energy was checked. r²SCAN's anharmonic X–H stretches were on average 2.6% from 12 measured ones, some of them on free surfaces. That failed our check, as it did no better between like cases than predicting no change. Against 10 measured levels of dangling bonds at Si and SiC under SiO₂, HSE06 was 0.58 eV off on average (28% of the gap). That failed our check, as it did no better between like cases than predicting no change. On Si its +1/0 levels were on average 0.31 eV too low (28%), and its 0/−1 levels 0.13 eV too high (12%). On SiC those of a C adatom over a second-layer C, which may not be the measured centre, were 2.01 eV too high (62%). Against 46 measured levels of main-group defects in bulk crystals, placed in the middle of such stacks' channels, HSE06 gave a value for 43, and was 0.13 eV off on average (7% of the gap). That missed our marks, but beat predicting no change between like cases. Against 24 measured levels of transition metals placed likewise, HSE06 was 0.18 eV off on average (13% of the gap). That passed our check. Against 7 measured valence offsets of heterojunctions, HSE06 was 0.12 eV off on average (23% of their size). That missed our marks, but beat predicting no change between like cases. HSE06's isotropic hyperfine couplings were a median of 22% from 9 measured ones. That missed our marks, but beat predicting no change between like cases. A 4×4 k-mesh moved r²SCAN's formation energies of seven defects by up to 0.03 eV (about 1%) in a stack on Si that is 12 Å wide, and a Si vacancy's by 0.18 eV (about 5%) in one of 11 Å. The search for forms had one round unless the method says two, and it can miss a lower one, above all in a glass. After one round, a harder search put some charge over 0.1 eV lower in r²SCAN in 18 of 70 random defects, by 0.55 eV on average (19% of those formation energies) and up to 1.3. After two, a third round did so in 8 of 50 others, by 0.47 eV on average (23% of those formation energies) and up to 1.0. A state with fewer than two unpaired electrons had our DFT code's light search for lower electronic states, and its standard one lowered none of 180 such states. In 139 defects, VASP's r²SCAN levels on the same structures differed by 0.02 eV on average (0.8% of the first layer's HSE06 gap). In 73 cases drawn at random, a wider search from another seed found a passivated form over 0.1 eV lower in r²SCAN for 21, by up to 3.44 eV (74% of its binding energy). In 69 cases, VASP's r²SCAN binding energy on the same structures differed by 0.03 eV on average (0.5%).", "notes": ["With the passivant: None of the other charges that were tried gave HSE06 a deep level in that range. This cell can't show a shallow level."], "conventions": "Edges, levels and orbitals count from each functional's own valence edge of GaN, where that layer comes nearest to the bare defect. A built-in field makes that edge vary with depth, which moves any energy that changes the charge. A binding energy is what it takes to remove the passivant, and a reaction energy is negative where passivation gives energy off. An energy at an edge or at mid-gap has the Fermi level there in GaN, and each defect in its lowest held charge. Atoms keep their numbers in the clean stack, added ones follow those, and z runs across the layers. Each near atom is at its periodic image nearest the defect, so a bond may cross the cell's edge. An IAO charge is an atom's charge in our DFT code's intrinsic atomic orbitals.", "band_edges_eV": {"HSE06": {"GaN": {"valence": 0.0, "conduction": 3.21}, "Al₀.₂₅Ga₀.₇₅N": {"valence": -0.23, "conduction": 3.48}}, "HISS": {"GaN": {"valence": 0.0, "conduction": 4.06}, "Al₀.₂₅Ga₀.₇₅N": {"valence": -0.26, "conduction": 4.34}}, "TASK": {"GaN": {"valence": 0.0, "conduction": 3.11}, "Al₀.₂₅Ga₀.₇₅N": {"valence": -0.24, "conduction": 3.44}}, "r²SCAN": {"GaN": {"valence": 0.0, "conduction": 2.36}, "Al₀.₂₅Ga₀.₇₅N": {"valence": -0.22, "conduction": 2.67}}, "G₀W₀ from HSE06, in the bulk crystal, on HSE06's scale, with no like correction to the defect's levels": {"known_error": "G₀W₀'s edges aren't shown to be better than the hybrids'. It has no vertex terms or vibrations, its gap of Si is 1.41 eV, or 26% over the 1.12 measured at room temperature, and a start from r²SCAN made seven crystals' gaps 6 to 15% narrower.", "GaN": {"valence": -0.8, "conduction": 3.11}, "Al₀.₂₅Ga₀.₇₅N": {"valence": -1.06, "conduction": 3.42}}}, "binding_energy_eV": {"against a free Cl atom": {"with both in charge +2": {"HSE06": 3.82, "HISS": 4.14, "r²SCAN": 3.97}, "at the valence edge": {"HSE06": 3.32, "HISS": 3.23, "r²SCAN": 3.85}, "at mid-gap": {"HSE06": 2.62, "HISS": 2.97, "r²SCAN": 2.67}, "at the conduction edge": {"HSE06": 0.82, "HISS": 0.09, "r²SCAN": 1.49}}}, "reaction_energy_at_mid-gap_eV": {"exchanging atoms with Cl₂ molecules": {"HSE06": -1.31, "HISS": -1.77, "r²SCAN": -1.38}, "from HCl, giving off 1/2 H₂": {"HSE06": -0.34, "HISS": -0.75, "r²SCAN": -0.41}}, "effect on the gap of GaN": {"bare, it has a deep level in the gap; with the passivant, it has the charge +2 across the gap, as a fixed charge or an ionised donor": ["HSE06", "HISS"], "bare, it has the charge +1 across the gap, as a fixed charge or an ionised donor; with the passivant, it has the charge +2 across the gap, as a fixed charge or an ionised donor": ["r²SCAN"]}, "lowest_held_charges_as_the_Fermi_level_rises_through_that_gap": {"bare": {"HSE06": ["+3", "+1", "0", "−1"], "HISS": ["+3", "+1", "0", "−1"], "TASK": ["+1", "0", "−1"], "r²SCAN": ["+1"]}, "passivated": {"HSE06": ["+2"], "HISS": ["+2"], "r²SCAN": ["+2"]}}, "charge_transition_levels_eV": {"bare": {"+3/+2, which are never the lowest together in HSE06": {"HSE06": 0.5, "HISS": 0.92, "TASK": 0.04, "r²SCAN": -0.09}, "+3/+1": {"HSE06": 0.45, "HISS": 0.89, "TASK": -0.05, "r²SCAN": -0.11}, "+2/+1, which are never the lowest together in HSE06": {"HSE06": 0.41, "HISS": 0.86, "TASK": -0.13, "r²SCAN": -0.12}, "+1/0": {"HSE06": 3.08, "HISS": 3.6, "TASK": 2.66, "r²SCAN": 2.41}, "0/−1": {"HSE06": 3.15, "HISS": 3.66, "TASK": 2.71, "r²SCAN": 2.57}}, "passivated": "No deep level was found."}, "agreement_of_the_functionals": {"spread_of_the_binding_energy_at_mid-gap": "0.35 eV, or 13% of HSE06's binding energy", "all_give_the_reaction_with_the_elements_one_sign": true, "all_give_one_effect_on_the_gap": false}, "bare_at_mid-gap_in_HSE06": [{"charge": "+1", "net_spin_moment_mu_B": 0, "atoms": [{"atom": "Ga145", "bonds_angstrom": {"N161": 1.928, "N141": 1.929, "N137": 1.93}, "bond_angles_degrees": [109.6, 109.6, 110.8], "iao_charge": 0.69, "iao_charge_in_the_clean_stack": 0.85}, {"atom": "Ga153", "bonds_angstrom": {"N142": 1.929, "N129": 1.929, "N169": 1.939}, "bond_angles_degrees": [109.3, 110.5, 110.6], "iao_charge": 0.69, "iao_charge_in_the_clean_stack": 0.85}, {"atom": "Ga160", "bonds_angstrom": {"N139": 1.929, "N132": 1.929, "N176": 1.94}, "bond_angles_degrees": [109.3, 110.4, 110.5], "iao_charge": 0.69, "iao_charge_in_the_clean_stack": 0.85}, {"atom": "Ga117", "bonds_angstrom": {"N105": 1.913, "N112": 1.913, "N97": 1.914}, "bond_angles_degrees": [112.3, 112.4, 112.4], "iao_charge": 0.74, "iao_charge_in_the_clean_stack": 0.85}], "distances_across_the_defect_angstrom": {"Ga145–Ga160": 3.2, "Ga145–Ga153": 3.21, "Ga153–Ga160": 3.21, "Ga145–Ga117": 3.25, "Ga160–Ga117": 3.26, "Ga153–Ga117": 3.27}, "largest_move_of_a_host_atom_angstrom": {"within 5 Å": 0.08, "beyond": 0.01}, "localised_orbitals": [{"eV": -0.2, "spin": "both", "filling": 1.0, "share_on_the_near_atoms": 0.74, "largest_shares": {"Ga160": 0.11, "Ga145": 0.11, "Ga153": 0.11, "Ga117": 0.09}}, {"eV": 3.57, "spin": "both", "filling": 0.0, "share_on_the_near_atoms": 0.49, "largest_shares": {"Ga160": 0.11, "Ga145": 0.1, "Ga153": 0.05, "Ga117": 0.04}}, {"eV": 3.66, "spin": "both", "filling": 0.0, "share_on_the_near_atoms": 0.7, "largest_shares": {"Ga117": 0.23, "Ga145": 0.09, "Ga153": 0.08, "N112": 0.06}}, {"eV": 3.72, "spin": "both", "filling": 0.0, "share_on_the_near_atoms": 0.75, "largest_shares": {"Ga153": 0.21, "Ga160": 0.14, "Ga145": 0.09, "N129": 0.05}}], "included_correction_for_periodic_images_eV": 0.1}], "passivated_in_HSE06": [{"charge": "+2", "net_spin_moment_mu_B": 0, "atoms": [{"atom": "Cl321", "bonds_angstrom": {"Ga145": 2.365, "Ga153": 2.365, "Ga160": 2.367, "Ga117": 2.444}, "bond_angles_degrees": [108.4, 108.5, 108.7, 110.0, 110.6, 110.6], "iao_charge": 0.05}], "new_bonds_angstrom": {"Ga117–Cl321": 2.44, "Ga145–Cl321": 2.36, "Ga153–Cl321": 2.37, "Ga160–Cl321": 2.37}, "largest_move_of_a_host_atom_angstrom": {"within 5 Å": 0.55, "beyond": 0.04}, "included_correction_for_periodic_images_eV": 0.36, "near_atoms_angstrom": {"Cl321": [0.0, 0.0, 0.0], "Ga145": [-1.92, -1.11, 0.81], "Ga153": [1.91, -1.11, 0.83], "Ga160": [-0.01, 2.22, 0.83], "Ga117": [-0.01, 0.0, -2.44], "N112": [0.0, 1.87, -2.59], "N105": [1.62, -0.94, -2.59], "N97": [-1.63, -0.94, -2.59], "N142": [3.21, 0.0, 0.05], "N139": [1.61, 2.79, 0.05], "N132": [-1.62, 2.79, 0.04], "N141": [-3.23, 0.0, 0.05], "N129": [1.61, -2.8, 0.04], "N137": [-1.62, -2.8, 0.05], "N161": [-1.62, -0.93, 2.66], "Ga181": [-0.01, 0.0, 3.28], "N169": [1.61, -0.97, 2.69]}}], "charges_tried_and_not_held_with_the_passivant": {"HSE06": {"+1": "an electron lay in the stack's own empty states, wholly or in part"}, "r²SCAN": {"+1": "an electron lay in the stack's own empty states, wholly or in part", "0": "an electron lay in the stack's own empty states, wholly or in part"}}, "run_times": ["r²SCAN relaxation in our DFT code, 16 runs (319 to 320 atoms): 90 to 438 s each on 16 vCPUs (AMD EPYC).", "search of the defect's forms with the learned potential PET-MAD, 5 runs (319 to 320 atoms): 136 to 461 s each on 16 vCPUs (AMD EPYC, Intel Xeon).", "r²SCAN single point with a search for lower states in our DFT code, 6 runs (319 to 320 atoms): 120 to 465 s each on 32 vCPUs (AMD EPYC, Intel Xeon).", "r²SCAN rough single points on the proposed forms in our DFT code, 8 runs (319 to 320 atoms): 71 to 304 s each on 16 vCPUs (AMD EPYC, AMD EPYC 9755, Intel Xeon, Intel Xeon 6975P-C).", "r²SCAN relaxation in our DFT code, 12 runs (319 atoms): 109 to 810 s each on 32 vCPUs (AMD EPYC).", "relaxations with a learned potential, and not DFT, 13 runs (319 to 320 atoms): 6 to 16 s each on one shared H100.", "HSE06 relaxation in our DFT code (320 atoms): 226 s on 32 vCPUs (AMD EPYC).", "HSE06 single point with a search for lower states in our DFT code, 5 runs (319 to 320 atoms): 49 to 62 s each on one H200.", "HSE06 relaxation in our DFT code, 6 runs (319 atoms): 19 to 54 s each on one H200.", "HSE06 single point with a search for lower states in our DFT code, 2 runs (319 to 320 atoms): 54 to 61 s each on one H100.", "HISS single point with a search for lower states in our DFT code, 5 runs (319 to 320 atoms): 63 to 82 s each on one H200.", "HISS single point with a search for lower states in our DFT code, 2 runs (319 to 320 atoms): 67 to 78 s each on one H100.", "TASK single point with a search for lower states in our DFT code, 6 runs (319 to 320 atoms): 158 to 294 s each on 32 vCPUs (AMD EPYC, Intel Xeon).", "r²SCAN relaxation in our DFT code, 10 runs (320 atoms): 11 to 16 s each on one H100.", "r²SCAN single point with a search for lower states in our DFT code (320 atoms): 17 s on one H100.", "HSE06 relaxation in our DFT code, 2 runs (320 atoms): 18 to 33 s each on one H100."]}